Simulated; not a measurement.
{"title": "HF breaking the Si–Si dimer bond of (*Si)₂(*SiH)Si(OH), on Si(100)-(2×1), with one H on each dimer atom", "sort": "cleavage of a dimer bond", "process": "chemical etching, by neutral molecules or atoms in a vacuum, with no ions, light or solvent", "equation": "(*Si)₂(*SiH)Si(OH) + HF(g) → (*Si)₂SiF(OH) + *SiH₂", "notation": "A star marks an atom that is bound to the rest of the solid, a dot a dangling bond, and (g) one molecule or atom in the gas.", "surface": "Si(100)-(2×1), with one H on each dimer atom. On the reacting Si atom, OH took the place of H.", "molecules": ["HF, hydrogen fluoride"], "series": [{"series": "A molecule breaks one of a surface atom's bonds (the proton's relay: none; the surface: Si(100)-(2×1), with one H on each dimer atom; the site: 1; the bond: to *SiH (a dimer bond); the atom's end groups: (OH); the atom's bonds to the solid: 3)", "what_changes": "the etchant", "here": "HF"}, {"series": "A molecule breaks one of a surface atom's bonds (the etchant: HF; the proton's relay: none; the surface: Si(100)-(2×1), with one H on each dimer atom; the site: 1; the atom's end groups: (OH); the atom's bonds to the solid: 3; the kind of bond: one to the solid)", "what_changes": "the bond", "here": "to *SiH (a dimer bond)"}, {"series": "A molecule breaks one of a surface atom's bonds (the etchant: HF; the proton's relay: none; the surface: Si(100)-(2×1), with one H on each dimer atom; the site: 1; the bond: to *SiH (a dimer bond); the atom's bonds to the solid: 3)", "what_changes": "the atom's end groups", "here": "(OH)"}, {"series": "A molecule breaks one of a surface atom's bonds (the etchant: HF; the proton's relay: none; the atom's end groups: (OH); the atom's bonds to the solid: 3; the kind of bond: one to the solid)", "what_changes": "the surface and its site, and where an atom has unlike bonds the one that breaks", "here": "Si(100)-(2×1), with one H on each dimer atom; site 1; (*Si)₂(*SiH)Si(OH); bond to *SiH (a dimer bond)"}, {"series": "A molecule breaks one of a surface atom's bonds (the etchant: HF; the proton's relay: none; the surface: Si(100)-(2×1), with one H on each dimer atom; the site: 1; the atom's end groups at first: (OH); the kind of bond: one to the solid; the earlier steps' gas: H₂O)", "what_changes": "the number of earlier steps on that atom, and where an atom has unlike bonds the one that breaks", "here": "0, (*Si)₂(*SiH)Si(OH), bond to *SiH (a dimer bond)"}], "method": {"slab": "The slab was cut from the bulk crystal, with 7 atomic layers and an H-capped back. The lowest 2 layers and their H are held. For this record DFT relaxed all but the 32 held atoms of the slab's 81 (Si₅₆H₂₄O), in a periodic cell of 10.87 by 10.87 Å at 90° (1.18 nm²) that is 25 Å high.", "dft": "Plane-wave PAW DFT, with a cutoff of 570 eV (around which the plane waves fade out), a 2×2 mesh of k-points shifted from Γ by 0.5 and 0.5 of a step, Gaussian smearing of 0.01 eV and a dipole correction. Each gas is one molecule in a box, at the same cutoff. Structures were converged on r²SCAN+rVV10's own forces, to 0.03 eV/Å unless a doubt says otherwise, by our optimiser, in which a learned potential only chooses the next point. Each energy is then a single point with a search for lower electronic states, magnetic ones included. The values in HSE06-D3(BJ), rev-vdW-DF2, RPBE and ωB97M-V are such single points on r²SCAN+rVV10's structures, and not those methods' own minima or saddles. RPBE has no dispersion term, so can put a state that dispersion binds, as it does a large adsorbed molecule, far too high.", "search": "Paths were searched with the potential PET-MAD (PET-MAD-S 1.6, learned from r²SCAN without spin), with D3(BJ) added. From 1 choice of reacting atoms it relaxed 104 poses with the bonds half made, tried to climb from 12 of them to saddles, and drove the bonds from 10 other starts, and found 7 paths, repeats included. 2 of the lowest paths were then tried in DFT. The record gives one that runs downhill from the gas if there is one, and otherwise the lowest, preferring those without side reactions. Each saddle has a negative curvature in DFT, and was followed down on both sides. A lower path, or another reaction altogether, may exist. Any barrier between the gas and the path's start wasn't searched for in DFT. Beside those counts, a second search from 26 new starts, with another learned potential, offered DFT one further path. The path that is given came from it. The lowest product was also sought by a second search, from new starts.", "clusters": "A value “on a cluster” is the slab's in ωB97M-V, plus the named method's less ωB97M-V's on H15FOSi9, which is cut from each structure around the reacting atoms, with H on its 12 cut bonds. A gas is its own cluster. Those runs are the DFT code's, all-electron and scalar-relativistic, with the functionals in x2c-TZVPPall with added diffuse functions, and with no counterpoise correction. CCSD(T) is on restricted Hartree–Fock orbitals, with a frozen core and frozen natural orbitals, in x2c-TZVPPall, and MP2 adds the step to x2c-QZVPPall with diffuse functions, without extrapolating. Whatever the cluster leaves out, such as most of a molecule's binding by dispersion, stays the hybrid's. As a test of the cut, the change from r²SCAN+rVV10 to ωB97M-V in the barrier differs by 0.02 eV between cluster and slab, or 1% of that value.", "zero_point_terms": "They are harmonic, from the vibrations of 11 atoms at and around the reacting bonds, with all the others held.", "warnings": "The optimiser's points go through the program's interface for dynamics, which can warn of a trajectory's energy whenever the search jumps to an unrelated structure. A real change of electronic state at a given structure shows against its single point, and is then listed as a doubt."}, "known_errors": ["Where 17 saddles from the same search were set against experiments, mostly for small molecules on silicon and metals, r²SCAN+rVV10's energy from the gas was off by 0.38 eV on average (70% of their mean size), and too low in 16. Against seven measured activation energies of eliminations from silanes, halodisilanes and germanes in the gas, r²SCAN+rVV10 with zero-point terms was off by 0.18 eV on average (8%), and missed our mark on the changes between like reactions (0.28 eV off, or about 100% of their mean size). On those molecules ωB97M-V (7%) and CCSD(T) (5%) met our marks. The highest step of one atom's removal didn't predict the measured activation energies of eight whole etches of Si and SiO₂, and missed our mark. Three of those, all by halogens or their atoms, had a stage for which no path to a stable product was found, and the other five were off by 0.8 eV on average (about 80%).", "In a random 44 steps with a whole barrier, a harder search from another seed moved that by a mean 0.04 eV (3%), and lowered no highest saddle by over 0.05 eV, but in two it found only a barrier 0.3 or 0.5 eV (5 or 48%) higher. Of eight with a partial or stray path, it lowered one by 1.05 eV (75% of those barriers' mean). Of 11 with no barrier, it gave a saddle in one. ", "Energies are electronic ones, extrapolated to no smearing, with no zero-point, thermal or entropy terms and no spin–orbit coupling. They hold for this slab and coverage, and the slab's size wasn't varied for this case."], "doubts": ["This is the flat monohydride, whereas a wafer that was last cleaned in HF is rougher and richer in H."], "reacting_bonds": {"mechanism_searched": "The reacting Si atom gains F, and the Si atom from which it parts gains H.", "site_and_mechanism": "directly", "bonds_to_form": ["Si49–F82", "Si52–H83"], "bonds_to_break": ["F82–H83", "Si49–Si52"]}, "outcome": "One saddle was found on the path.", "values": [{"quantity": "barrier", "definition": "The energy of the saddle less that of the adsorbed complex. The path itself starts 0.22 eV above the latter, and no barrier between those two was calculated.", "eV": {"r²SCAN+rVV10": 1.59, "CCSD(T) on a cluster": 1.89, "HSE06-D3(BJ)": 1.71, "rev-vdW-DF2": 1.5, "RPBE": 1.58, "ωB97M-V": 1.75}, "agreement": "The slab's 4 methods with dispersion span 0.25 eV, or 16% of r²SCAN+rVV10's value.", "zero_point_term_to_add_eV": {"r²SCAN+rVV10": -0.14}}, {"quantity": "saddle's energy from the gas", "definition": "The energy of the saddle less that of the reactants apart. It's negative where the saddle lies below the gas's level.", "eV": {"r²SCAN+rVV10": 1.05, "CCSD(T) on a cluster": 1.4, "HSE06-D3(BJ)": 1.22, "rev-vdW-DF2": 1.0, "RPBE": 1.39, "ωB97M-V": 1.23}, "agreement": "The slab's 4 methods with dispersion agree on the sign, and span 0.23 eV, or 22% of r²SCAN+rVV10's value. RPBE, without dispersion, has the same sign as r²SCAN+rVV10.", "zero_point_term_to_add_eV": {"r²SCAN+rVV10": -0.05}}, {"quantity": "reverse barrier", "definition": "The energy of the saddle less that of the path's end.", "eV": {"r²SCAN+rVV10": 2.64, "CCSD(T) on a cluster": 2.97, "HSE06-D3(BJ)": 2.61, "rev-vdW-DF2": 2.43, "RPBE": 2.32, "ωB97M-V": 2.89}, "agreement": "The slab's 4 methods with dispersion span 0.46 eV, or 17% of r²SCAN+rVV10's value.", "zero_point_term_to_add_eV": {"r²SCAN+rVV10": -0.09}}, {"quantity": "adsorption energy", "definition": "The energy of the adsorbed complex less that of the reactants apart. It's negative where the gas binds, before it reacts. Only places near the reacting sites were searched.", "eV": {"r²SCAN+rVV10": -0.54, "CCSD(T) on a cluster": -0.5, "HSE06-D3(BJ)": -0.48, "rev-vdW-DF2": -0.5, "RPBE": -0.19, "ωB97M-V": -0.52}, "agreement": "The slab's 4 methods with dispersion agree on the sign, and span 0.06 eV, or 11% of r²SCAN+rVV10's value. RPBE, without dispersion, has the same sign as r²SCAN+rVV10.", "zero_point_term_to_add_eV": {"r²SCAN+rVV10": 0.08}}, {"quantity": "reaction energy", "definition": "The energy of the path's end less that of the reactants apart. It's negative where the step releases energy. The product is the minimum in which this path ends, and may not be the lowest.", "eV": {"r²SCAN+rVV10": -1.59, "CCSD(T) on a cluster": -1.58, "HSE06-D3(BJ)": -1.39, "rev-vdW-DF2": -1.43, "RPBE": -0.93, "ωB97M-V": -1.66}, "agreement": "The slab's 4 methods with dispersion agree on the sign, and span 0.27 eV, or 17% of r²SCAN+rVV10's value. RPBE, without dispersion, has the same sign as r²SCAN+rVV10.", "zero_point_term_to_add_eV": {"r²SCAN+rVV10": 0.04}}], "rate_constants": {"about": "log₁₀ of rates in s⁻¹ over one saddle at one site, by harmonic transition-state theory. Each takes its method's energies, and r²SCAN+rVV10's quantum vibrations of the atoms that the zero-point terms cover, with those under 50 cm⁻¹ raised to that. The spread is that of the methods with dispersion. It isn't the whole error, since tunnelling, other paths, anharmonic motion and the other atoms' entropy are left out. None is given where a barrier is too low for the theory, or from a molecule that the method binds by under 3kT. They haven't been checked against measurements, and aren't rates of growth or etching.", "tables": [{"of": "From the gas over the saddle. It's for a free site and an ideal gas at 1 Torr, and holds while adsorbed molecules mostly desorb again. None is given where they would mostly fill the site.", "rates": [{"celsius": 25, "log10_per_second": {"r²SCAN+rVV10": -13.7, "CCSD(T) on a cluster": -19.5, "HSE06-D3(BJ)": -16.6, "rev-vdW-DF2": -12.9, "RPBE": -19.4, "ωB97M-V": -16.7}, "spread_in_decades": 6.6}, {"celsius": 250, "log10_per_second": {"r²SCAN+rVV10": -6.6, "CCSD(T) on a cluster": -9.9, "HSE06-D3(BJ)": -8.2, "rev-vdW-DF2": -6.1, "RPBE": -9.8, "ωB97M-V": -8.3}, "spread_in_decades": 3.8}, {"celsius": 600, "log10_per_second": {"r²SCAN+rVV10": -2.7, "CCSD(T) on a cluster": -4.6, "HSE06-D3(BJ)": -3.6, "rev-vdW-DF2": -2.4, "RPBE": -4.6, "ωB97M-V": -3.7}, "spread_in_decades": 2.2}]}, {"of": "From the adsorbed complex over the saddle. The molecule can desorb instead, so this doesn't rank gases by how readily they react.", "rates": [{"celsius": 25, "log10_per_second": {"r²SCAN+rVV10": -12.2, "CCSD(T) on a cluster": -17.2, "HSE06-D3(BJ)": -14.1, "rev-vdW-DF2": -10.6, "RPBE": -11.9, "ωB97M-V": -14.9}, "spread_in_decades": 6.6}, {"celsius": 250, "log10_per_second": {"r²SCAN+rVV10": -1.5, "CCSD(T) on a cluster": -4.4, "HSE06-D3(BJ)": -2.6, "rev-vdW-DF2": -0.7, "RPBE": null, "ωB97M-V": -3.1}, "spread_in_decades": 3.7}, {"celsius": 600, "log10_per_second": {"r²SCAN+rVV10": 4.2, "CCSD(T) on a cluster": 2.4, "HSE06-D3(BJ)": 3.5, "rev-vdW-DF2": 4.7, "RPBE": null, "ωB97M-V": 3.2}, "spread_in_decades": 2.3}]}, {"of": "Backwards from the path's end over the saddle.", "rates": [{"celsius": 25, "log10_per_second": {"r²SCAN+rVV10": -30.4, "CCSD(T) on a cluster": -36.1, "HSE06-D3(BJ)": -30.0, "rev-vdW-DF2": -27.0, "RPBE": -25.0, "ωB97M-V": -34.7}, "spread_in_decades": 9.1}, {"celsius": 250, "log10_per_second": {"r²SCAN+rVV10": -11.7, "CCSD(T) on a cluster": -15.0, "HSE06-D3(BJ)": -11.5, "rev-vdW-DF2": -9.8, "RPBE": -8.7, "ωB97M-V": -14.2}, "spread_in_decades": 5.2}, {"celsius": 600, "log10_per_second": {"r²SCAN+rVV10": -1.8, "CCSD(T) on a cluster": -3.7, "HSE06-D3(BJ)": -1.6, "rev-vdW-DF2": -0.6, "RPBE": 0.1, "ωB97M-V": -3.2}, "spread_in_decades": 3.1}]}]}, "notes": ["A separate search over sites and conformers found no product of this equation alone that lies more than 0.05 eV below this path's.", "HSE06-D3(BJ)'s values are less sure, since the program warned of the saddle (dispersion reference change)."], "states": {"about": "All of these are r²SCAN+rVV10's, unless a key names another method. An atom's number is its place in the cell, and a bonded neighbour is any atom within about 1.3 times the sum of the covalent radii, which at a saddle can be a mere contact. Energies count from the surface before the step, with any arriving gas far away. An imaginary wavenumber is from DFT's curvature along a direction that the optimiser's model gave, so its size is a lower limit. Stiff vibrations are the harmonic ones above 1300 cm⁻¹, of the atoms around the reacting bonds alone. Bader's charges are left out where their basins were doubtful, and on a slab with covalent bonds between like atoms, where their signs can mislead. Löwdin's are on another scale, and are too positive by the electrons that their orbitals miss, as their mean shows. A slab's gap and edges are those of the whole thin slab at its k-points, surface states and underside included, so they aren't the material's own. Those points omit Γ, so they can overstate even the slab's gap, and serve only to compare states. Where a molecule has no bound empty level, its LUMO is a state of its box. The dipole is the whole cell's, and is positive where its positive end is on top.", "in_order": [{"state": "the surface before the step", "is": "a minimum", "lengths_Å": {"Si49–Si52": 2.42}, "stiff_vibrations_per_cm": [2145, 3843], "bonded_neighbours_Å": {"Si49": "O80 1.66, Si41 2.35, Si48 2.36, Si52 2.42", "Si52": "H75 1.50, Si43 2.35, Si44 2.35, Si49 2.42"}, "loewdin_charges_e": {"Si49": 0.63, "Si52": 0.1, "mean of all atoms": 0.04}, "gap_eV": {"r²SCAN+rVV10": 1.65, "HSE06-D3(BJ)": 2.08}, "band_edges_from_the_vacuum_eV": {"r²SCAN+rVV10": {"highest_filled": -5.12, "lowest_empty": -3.47}, "HSE06-D3(BJ)": {"highest_filled": -5.38, "lowest_empty": -3.29}}, "dipole_e_Å": 0.11}, {"state": "the arriving gas", "is": "a molecule of HF", "lengths_Å": {"F82–H83": 0.92}, "stiff_vibrations_per_cm": [4095], "bonded_neighbours_Å": {"F82": "H83 0.92", "H83": "F82 0.92"}, "loewdin_charges_e": {"F82": -0.46, "H83": 0.53, "mean of all atoms": 0.04}, "homo_lumo_gap_eV": {"r²SCAN+rVV10": 9.73, "HSE06-D3(BJ)": 10.74}}, {"state": "the adsorbed complex", "is": "a minimum off the path, the lowest that was found with the gas whole, which may lie at another site", "energy_eV": -0.54, "lengths_Å": {"F82–H83": 0.95, "H83–O80": 1.62, "H83–Si49": 2.76}, "stiff_vibrations_per_cm": [2149, 3388, 3825], "bonded_neighbours_Å": {"Si49": "O80 1.69, Si41 2.35, Si48 2.35, Si52 2.42", "O80": "H81 0.96, Si49 1.69", "F82": "H83 0.95", "H83": "F82 0.95"}, "loewdin_charges_e": {"Si49": 0.58, "O80": -0.72, "F82": -0.49, "H83": 0.47, "mean of all atoms": 0.04}, "gap_eV": {"r²SCAN+rVV10": 1.64, "HSE06-D3(BJ)": 2.08}, "dipole_e_Å": 0.11}, {"state": "the path's start", "is": "a minimum", "energy_eV": -0.32, "lengths_Å": {"Si49–F82": 3.43, "Si52–H83": 2.66, "F82–H83": 0.94, "Si49–Si52": 2.42}}, {"state": "the saddle", "is": "a saddle", "energy_eV": 1.05, "lengths_Å": {"Si49–F82": 2.11, "Si52–H83": 1.92, "F82–H83": 1.07, "Si49–Si52": 3.06}, "angles_deg": {"H83–F82–Si49": 74, "Si52–Si49–F82": 68, "F82–H83–Si52": 173, "Si49–Si52–H83": 42}, "imaginary_wavenumber_per_cm": 449, "stiff_vibrations_per_cm": [1626, 2098, 3827], "bonded_neighbours_Å": {"Si49": "O80 1.65, F82 2.11, Si48 2.34, Si41 2.35", "Si52": "H75 1.50, Si44 2.34, Si43 2.35", "F82": "H83 1.07, Si49 2.11", "H83": "F82 1.07"}, "loewdin_charges_e": {"Si49": 0.85, "Si52": -0.03, "F82": -0.43, "H83": 0.32, "mean of all atoms": 0.04}, "gap_eV": {"r²SCAN+rVV10": 1.7, "HSE06-D3(BJ)": 2.14}, "dipole_e_Å": 0.05}, {"state": "the path's end", "is": "a minimum", "energy_eV": -1.59, "lengths_Å": {"Si49–F82": 1.61, "Si52–H83": 1.48, "F82–H83": 2.39, "Si49–Si52": 4.19}, "stiff_vibrations_per_cm": [2159, 2238, 3827], "bonded_neighbours_Å": {"Si49": "F82 1.61, O80 1.64, Si41 2.34, Si48 2.35", "Si52": "H83 1.48, H75 1.49, Si44 2.35, Si43 2.35", "F82": "Si49 1.61", "H83": "Si52 1.48"}, "loewdin_charges_e": {"Si49": 1.16, "Si52": 0.28, "F82": -0.48, "H83": -0.03, "mean of all atoms": 0.04}, "gap_eV": {"r²SCAN+rVV10": 1.71, "HSE06-D3(BJ)": 2.14}, "dipole_e_Å": 0.05}]}, "structures": {"about": "Positions in Å of the reacting groups and the atoms that hold them, with the vacuum along +z. The minima and saddles are r²SCAN+rVV10's. The slab is periodic in its plane, so two bonded atoms may be printed a cell apart.", "the path's start": "Si41 4.15 6.73 13.72; Si43 4.00 1.42 13.72; Si44 6.74 4.16 13.73; Si48 1.43 4.00 13.73; Si49 3.21 4.96 14.95; Si52 4.92 3.24 14.90; H75 5.29 2.86 16.32; O80 2.85 5.47 16.48; F82 3.01 2.87 17.66; H83 3.87 2.79 17.30", "the saddle": "Si41 4.19 6.73 13.70; Si43 4.03 1.44 13.74; Si44 6.72 4.15 13.73; Si48 1.39 3.98 13.71; Si49 2.86 5.28 14.99; Si52 5.04 3.14 15.00; H75 5.69 2.52 16.21; O80 2.11 6.44 15.91; F82 2.85 4.14 16.76; H83 3.68 3.79 16.19", "the path's end": "Si41 4.14 6.77 13.72; Si43 4.03 1.40 13.75; Si44 6.76 4.12 13.74; Si48 1.38 4.02 13.72; Si49 2.67 5.49 15.01; Si52 5.63 2.53 15.05; H75 6.67 1.49 15.33; O80 1.73 6.60 15.78; F82 3.45 4.65 16.14; H83 5.16 3.01 16.37"}, "run_times": ["relaxations with the learned potential PET-MAD and D3(BJ) (81 atoms): 64 s on 8 vCPUs (AMD EPYC).", "r²SCAN+rVV10 relaxation, with the learned potential PET-MAD choosing the steps, 10 runs (81 to 83 atoms): 33 to 94 s each on 16 vCPUs (AMD EPYC, AMD EPYC 9755, Intel Xeon).", "r²SCAN+rVV10 single point, with a search for lower electronic states, 13 runs (81 to 83 atoms): 48 to 145 s each on 16 vCPUs (AMD EPYC, AMD EPYC 9755, Intel Xeon, Intel Xeon 6975P-C).", "search for the step's paths with the learned potential PET-MAD and D3(BJ) (83 atoms): 1,403 s on 16 vCPUs (Intel Xeon).", "starts for a second search with the learned potential PET-MAD and D3(BJ) (83 atoms): 263 s on 8 vCPUs (AMD EPYC).", "searches for saddles and their ends with a learned potential, and not DFT (83 atoms): 18 s on one shared H100.", "single points on a second search's paths with the learned potential PET-MAD and D3(BJ) (83 atoms): 29 s on 4 vCPUs (AMD EPYC).", "r²SCAN+rVV10 relaxation of a molecule in the DFT code, with the learned potential PET-MAD choosing the steps (2 atoms): 11 s on 8 vCPUs (AMD EPYC).", "r²SCAN+rVV10 single point of a molecule in the DFT code, with a search for lower electronic states (2 atoms): 17 s on 8 vCPUs (AMD EPYC).", "r²SCAN+rVV10 search for saddles and their ends in the DFT code, with the learned potential PET-MAD choosing the steps (83 atoms): 912 s on 16 vCPUs (AMD EPYC 9755).", "search for the lowest product with the learned potential PET-MAD and D3(BJ) (83 atoms): 232 s on 16 vCPUs (AMD EPYC).", "first guesses at the step's saddles with the learned potential PET-MAD and D3(BJ) (83 atoms): 374 s on 16 vCPUs (AMD EPYC).", "relaxations with a learned potential, and not DFT (83 atoms): 11 s on one shared H100.", "checks of the proposed structures with the learned potential PET-MAD and D3(BJ) (83 atoms): 22 s on 8 vCPUs (AMD EPYC).", "rev-vdW-DF2 single point of a molecule in the DFT code, with a search for lower electronic states (2 atoms): 9 s on 8 vCPUs (AMD EPYC).", "RPBE single point of a molecule in the DFT code, with a search for lower electronic states (2 atoms): 6 s on 8 vCPUs (AMD EPYC).", "HSE06-D3(BJ) single point of a molecule in the DFT code, with a search for lower electronic states (2 atoms): 12 s on 8 vCPUs (AMD EPYC).", "ωB97M-V single point of a molecule in the DFT code, with a search for lower electronic states (2 atoms): 30 s on 8 vCPUs (AMD EPYC).", "rev-vdW-DF2 single point, with a search for lower electronic states (81 atoms): 99 s on 16 vCPUs (Intel Xeon).", "RPBE single point, with a search for lower electronic states (81 atoms): 28 s on 16 vCPUs (AMD EPYC).", "HSE06-D3(BJ) single point, with a search for lower electronic states (81 atoms): 313 s on 16 vCPUs (Intel Xeon).", "ωB97M-V single point, with a search for lower electronic states (81 atoms): 1,311 s on 16 vCPUs (Intel Xeon).", "rev-vdW-DF2 single points on 3 structures in the DFT code, with a search for lower electronic states (83 atoms): 378 s on 16 vCPUs (Intel Xeon).", "RPBE single points on 3 structures in the DFT code, with a search for lower electronic states (83 atoms): 182 s on 16 vCPUs (Intel Xeon).", "HSE06-D3(BJ) single points on 3 structures in the DFT code, with a search for lower electronic states (83 atoms): 1,385 s on 16 vCPUs (Intel Xeon).", "ωB97M-V single points on 3 structures in the DFT code, with a search for lower electronic states (83 atoms): 9,189 s on 16 vCPUs (Intel Xeon).", "r²SCAN+rVV10 force constants by finite differences in the DFT code, 4 runs (81 to 83 atoms): 418 to 1,283 s each on 16 vCPUs (AMD EPYC, Intel Xeon).", "r²SCAN+rVV10 force constants by finite differences in the DFT code (2 atoms): 25 s on 8 vCPUs (AMD EPYC).", "single points of a molecule or a capped cluster in HSE06-D3(BJ), ωB97M-V, r²SCAN+rVV10, in a triple-zeta basis, in the DFT code, 5 runs (2 to 26 atoms): 3 to 27 s each on 8 vCPUs (AMD EPYC).", "CCSD(T) of a molecule or a capped cluster in a triple-zeta basis, with MP2 in a quadruple-zeta one, in the DFT code, 4 runs (24 to 26 atoms): 130 to 380 s each on 32 vCPUs (Intel Xeon).", "CCSD(T) of a molecule or a capped cluster in a triple-zeta basis, with MP2 in a quadruple-zeta one, in the DFT code (2 atoms): 4 s on 8 vCPUs (AMD EPYC)."]}